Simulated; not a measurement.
{"formula": "BaAl2Te4", "space_group": "P4/nbm", "property": "point defect", "of": {"defect": "Te on Al's site", "site": ["Al", "2d", 0.75, 0.25, 0.5]}, "method": {"name": "HSE06 supercell at one k-point, with the atoms held where r²SCAN+rVV10 left them after a search in PBEsol, and corrected for its size", "program": "VASP 6.6.1, with our DFT code for the band gap and the permittivities, and pydefect 0.10.1 for the correction", "known_error": "This sort of defect wasn't checked systematically, but donors' levels deeper than 0.1 eV were 0.3 eV from measured ones on average, and anion vacancies' 0.5 eV."}, "notes": ["Charges from +3 to −3 were calculated, in a supercell of 56 atoms whose images lie 13.4 Å apart. There, at one mean-value k-point, away from Γ, VASP relaxed 29 defect structures with PBEsol, and then, with r²SCAN+rVV10, the best at each charge that the defect held. A relaxation stops, often at its first step in the second functional, once it is predicted to gain under 4 meV more in the first or 8 meV in the second, and that gain is counted. One that runs out of steps may have up to 50 meV left. The size correction (after Kumagai and Oba) uses a static permittivity of 8.7 to 10.6 by axis. Of two sites it is on the one that is lowest at a charge of +3, by 0.15 eV in PBEsol. Its other charges were started only there, and on another site its levels may differ.", "The remaining notes are on the crystal's structure and ground state.", "The gap in r²SCAN+rVV10 is typically 20 to 30% too narrow, by our tests.", "With spin–orbit coupling a gap in r²SCAN+rVV10 is usually too narrow, so it needn't be nearer the real one than the gap without."], "caution": "Some of these results are doubtful; see the notes after them.", "structure": {"origin_choice": 2, "cell": {"a": 8.551, "c": 6.709}, "sites": [["Ba", "2a", 0.25, 0.25, 0], ["Al", "2c", 0.75, 0.25, 0], ["Al", "2d", 0.75, 0.25, 0.5], ["Te", "8m", 0.0821, 0.9179, 0.2513]], "relaxed_in": "r²SCAN+rVV10", "starting_structure": "a measured one from the Crystallography Open Database"}, "values": {"host_band_gap_eV": 2.25, "stable_charges": [2, 1, 0, -1, -2, -3], "transition_levels": [{"charges": "+2/+1", "above_valence_band_eV": 0.03, "below_conduction_band_eV": 2.22}, {"charges": "+1/0", "above_valence_band_eV": 1.1, "below_conduction_band_eV": 1.15}, {"charges": "0/-1", "above_valence_band_eV": 1.46, "below_conduction_band_eV": 0.8}, {"charges": "-1/-2", "above_valence_band_eV": 2.17, "below_conduction_band_eV": 0.09}, {"charges": "-2/-3", "above_valence_band_eV": 2.23, "below_conduction_band_eV": 0.02}]}, "ground_state": {"method": "r²SCAN+rVV10", "program": "our DFT code", "energy_above_hull_meV_per_atom": 0, "magnetic_order": "none"}, "notes_on_the_results": {"notes": ["VASP then ran HSE06 on six of the defect's structures and on the perfect cell, with the atoms held. Those are the states that were stable in r²SCAN or might become so, and the hybrid hasn't tested any other charge. The valence-band top is the perfect cell's highest level, moved by r²SCAN's step from its k-point to the true top, and the gap of 2.3 eV is HSE06's by our DFT code. These values leave out spin–orbit coupling, which narrows the ground state's gap by 0.24 eV.", "As the Fermi level rises through the gap, the defect's charge goes from +2 to +1, then 0, then −1, then −2, then −3. (+2/+1) lies 0.03 eV above the valence-band top and 2.22 eV below the conduction-band bottom. (+1/0) lies 1.10 eV above the valence-band top and 1.15 eV below the conduction-band bottom. (0/−1) lies 1.46 eV above the valence-band top and 0.80 eV below the conduction-band bottom. (−1/−2) lies 2.17 eV above the valence-band top and 0.09 eV below the conduction-band bottom. (−2/−3) lies 2.23 eV above the valence-band top and 0.02 eV below the conduction-band bottom.", "Counting from the valence-band top, the study from r²SCAN+rVV10's energies, in the same gap, has (+2/+1) at 0.06 eV; (+1/0) at 1.13 eV; (0/−1) at 1.57 eV; (−1/−2) at 1.95 eV.", "At a charge of +2, with one unpaired electron and 66% of the atoms' spin on four Te, it has 4 Te at 2.86 to 2.89 Å, where Al had 4 Te at 2.63 Å. At a charge of +1, it has 4 Te at 2.89 Å, where Al had 4 Te at 2.63 Å. At a charge of 0, with one unpaired electron and 82% of the atoms' spin on two Te, it has 4 Te at 2.87 to 3.27 Å and 1 Al at 3.37 Å, where Al had 4 Te at 2.63 Å and 1 Al at 3.35 Å, and lies 0.5 Å off the site. At a charge of −1, it has 3 Te at 2.83 to 2.89 Å and 1 Al at 3.25 Å, where Al had 4 Te at 2.63 Å and 1 Al at 3.35 Å (of which 1 Te is now 3.67 Å away), and lies 0.8 Å off the site. At a charge of −2, with one unpaired electron and 85% of the atoms' spin on three Te, it has 2 Te at 2.82 Å, where Al had 4 Te at 2.63 Å (of which 2 Te are now 4.33 to 4.39 Å away), and lies 2.4 Å off the site.", "That near the valence-band top, and at so high a charge, (+2/+1) may not lie in the gap at all, given the error of the correction for the cell's size. That near the conduction-band bottom, and at so high a charge, (−1/−2) and (−2/−3) may not lie in the gap at all, given the error of the correction for the cell's size.", "At a charge of −2 it has moved so far that it is really an interstitial beside a vacancy. Only the nearest neighbours are listed, so longer bonds may be left out.", "The charge −2 is stable by only 0.03 eV, which is within this method's error, so it may not be stable at all."]}, "run_times": {"this_property": ["Our DFT code, r²SCAN single point, 2 runs (14 atoms): 11 s (24 k-points) and 13 s (72 k-points) on 4 vCPUs (AMD EPYC).", "Our DFT code, r²SCAN single point with band energies (14 atoms, 24 k-points, bands at 34 k-points): 9 s on 16 vCPUs (AMD EPYC).", "Our DFT code, r²SCAN single point with band energies, 2 runs (14 atoms): 11 s (54 k-points, bands at 4 k-points) and 12 s (24 k-points, bands at 11 k-points) on 4 vCPUs (AMD EPYC).", "Our DFT code, HSE06 single point with band energies (14 atoms, 36 k-points, bands at 1 k-point): 1.8 min on 16 vCPUs (Intel Xeon).", "Our DFT code, r²SCAN DFPT Γ-point phonons, permittivity and Born charges with their ground state (14 atoms, 36 k-points, further k-points of its own for the field's response): 14 min on 4 vCPUs (AMD EPYC 7R32).", "pydefect, finite-size charge corrections, 37 runs: 2 to 3 s each on 4 vCPUs, summing to 89 s.", "Its runs, timed or not, include those on the perfect crystal, and the semilocal search for the defect's structures."]}}